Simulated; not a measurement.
{"formula": "SrSe", "space_group": "Fm-3m", "property": "the gap in a hybrid made for molecules, with unscreened exchange at long range", "method": {"name": "a long-range corrected hybrid, starting from the crystal as relaxed in r²SCAN+rVV10", "program": "dft", "settings": {"hybrid": "LC-wPBE"}, "run_in": "LC-ωPBE", "as_run": ["The DFT code calculated the crystal as relaxed in r²SCAN+rVV10, with no atom moved, in LC-ωPBE, which has no exact exchange at short range and 100% at long range, on PBE."], "in_general": "CAM-B3LYP (Yanai et al., 2004) and LC-ωPBE (Vydrov and Scuseria, 2006) lack a crystal's screening. Spin–orbit coupling and zero-point motion are left out. Allowing for those, in our tests CAM-B3LYP's gaps were 1 to 3 eV too wide in semiconductors and main-group oxides, and LC-ωPBE's 4 to 5, reaching 5 and 7 with partly filled d shells. CAM-B3LYP was within about 1 eV in alkali halides and alkaline-earth fluorides. The DFT code gives the levels and the moments. Our own scripts find the band edges, taking levels between the k-mesh's points from a like hybrid of shorter range."}, "notes": ["The DFT code calculated the crystal as relaxed in r²SCAN+rVV10, with no atom moved, in LC-ωPBE, which has no exact exchange at short range and 100% at long range, on PBE."], "values": {"band_gap_by_LC-ωPBE_in_eV": 7.71}, "structure": {"cell": {"a": 6.242}, "sites": [["Sr", "4a", 0, 0, 0], ["Se", "4b", 0.5, 0.5, 0.5]], "relaxed_in": "r²SCAN+rVV10", "starting_structure": "a measured one from the Crystallography Open Database"}, "notes_on_the_results": {"notes": ["Band gap (LC-ωPBE): 7.71 eV, indirect, from Γ to X. The least direct gap is 8.55 eV, at X. r²SCAN+rVV10's own gap is 2.59 eV, and its least direct gap is 3.18 eV."]}, "run_times": {"this_calculation": ["LC-ωPBE single point (2 atoms, 5×5×5 k-mesh): 6 s on 16 vCPUs (Intel Xeon).", "The DFT code, double-range-separated hybrid single point with band energies (2 atoms, 5×5×5 k-mesh, bands at 1 k-point): 8 s on 16 vCPUs (Intel Xeon).", "Together these used 3.7 vCPU-minutes."]}}